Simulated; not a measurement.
{"formula": "C9H14AgN5S3", "space_group": "P6_3/m", "property": "relaxed structure and formation energy", "method": {"name": "r²SCAN+rVV10", "program": "dft", "known_error": "On molecular and organic crystals with hydrogen in our tests, none with a Hubbard U, it put 14 formation energies 0.1 eV per atom below their measured enthalpies, and made volumes 5% too small, on average. Its competing phases and elements may have used any of our builds. Put on one zero, their energies agreed within 0.13 meV per atom in nine of ten, but about one magnetic run in fifty ended in another state."}, "notes": ["The hull is built from a list of measured and predicted phases of these elements, in the same method. Most of those were relaxed by a learned potential and then loosely by DFT, which in a few left the potential's cell as it was.", "In our tests the cohesive energies of 22 transition metals missed by 0.4 eV per atom on average, and a compound carries its elements' errors in proportion.", "The formation energy leaves out zero-point energy, which matters with so much hydrogen, and in our tests those of compounds rich in N–H bonds lay 0.06 to 0.19 eV per atom below their measured enthalpies.", "An organic compound can lie far above the hull and still keep, since its bonds change only over high barriers.", "The groups are judged by their atoms' distances, and leave out bonds to metals.", "A label such as C1 counts that element's sites, in the structure's order.", "The formation energy is relative to fcc Ag, graphite, N₂ molecules, H₂ molecules and orthorhombic S₈.", "Our list of phases has no other structure of this formula, so none was compared.", "r²SCAN+rVV10 puts Cu's and Ag's filled d levels too high, so such a compound's gap is typically 0.6 to 1.1 eV too narrow, and can close."], "values": {"formation_energy_eV_per_atom": -0.042, "energy_above_hull_meV_per_atom": 196, "cohesive_energy_eV_per_atom": 4.37, "band_gap_eV": 3.43, "gap_is_direct": true, "least_direct_gap_eV": 3.43, "density_g_per_cm3": 2.11, "volume_Å3_per_atom": 9.76, "magnetic_order": "none", "covalent_groups_of_non_metals_per_formula_unit": {"CNS": 3, "C6H14N2": 1}, "dimensions_of_bonding": 1, "is_polar": false, "nearest_neighbours_Å": {"N–H": 1.03, "C–H": 1.09, "C–N": 1.18, "C–S": 1.64, "Ag–S": 2.77}, "neighbours": {"Ag": "6 S at 2.77 Å [AgS₆ octahedron, angles 83 to 97°]", "C1": "1 N at 1.18 Å and 1 S at 1.64 Å (N–C–S 179°)", "C2": "2 H at 1.09 Å (110° apart), 1 N at 1.50 Å and 1 C at 1.53 Å (N–C–C 109°)", "N1": "1 H at 1.03 Å and 3 C at 1.50 Å", "N2": "1 C at 1.18 Å", "H1": "1 N at 1.03 Å, facing 3 N at 2.33 Å (N–H···N 123°)", "H2 and H3": "1 C at 1.09 Å", "S": "1 C at 1.64 Å and 2 Ag at 2.77 Å"}, "shortest_distances_of_other_pairs_Å": {"Ag–Ag": 3.56}, "lowest_mixture_of_other_formulas": [{"formula": "(NH4)2S", "space_group": "Fm-3m", "share_of_atoms": 0.43, "formation_energy_eV_per_atom": -0.377, "structure_is_from": "OQMD"}, {"formula": "C", "share_of_atoms": 0.25}, {"formula": "C3H6N6", "space_group": "P2_1/c", "share_of_atoms": 0.156, "formation_energy_eV_per_atom": -0.23}, {"formula": "(NH4)2S5", "space_group": "P2_1/c", "share_of_atoms": 0.117, "formation_energy_eV_per_atom": -0.3, "structure_is_from": "the Materials Project"}, {"formula": "Ag2S", "space_group": "P2_1/c", "share_of_atoms": 0.047, "formation_energy_eV_per_atom": -0.107, "structure_is_from": "the Materials Project"}], "energy_above_that_mixture_meV_per_atom": 196}, "structure": {"cell": {"a": 10.066, "c": 7.117}, "sites": [["Ag", "2b", 0, 0, 0], ["C", "6h", 0.1767, 0.3563, 0.25], ["C", "12i", 0.1761, 0.6236, 0.6425], ["N", "4f", "1/3", "2/3", 0.5752], ["N", "6h", 0.1549, 0.4607, 0.25], ["H", "4f", "1/3", "2/3", 0.0699], ["H", "12i", 0.0984, 0.5102, 0.5866], ["H", "12i", 0.148, 0.7066, 0.5847], ["S", "6h", 0.0027, 0.7903, 0.25]], "relaxed_in": "r²SCAN+rVV10", "before_relaxation": {"source": "a measured one from the Crystallography Open Database", "space_group": "P6_3/m", "cell": {"a": 10.215, "c": 7.174}, "sites": [["Ag", "2b", 0, 0, 0], ["C", "6h", 0.1773, 0.3575, 0.25], ["C", "12i", 0.18, 0.626, 0.6463], ["N", "4f", "1/3", "2/3", 0.5774], ["N", "6h", 0.1576, 0.4592, 0.25], ["H", "4f", "1/3", "2/3", 0.05], ["H", "12i", 0.115, 0.538, 0.604], ["H", "12i", 0.163, 0.69, 0.592], ["S", "6h", 0.0063, 0.7928, 0.25]]}}, "measured": ["Measured at an unlisted temperature: a = 10.215 Å and c = 7.174 Å (Liu et al., Acta Crystallographica C, 2004; COD 2014093). The relaxed volume is 3.7% smaller. In the measured cell, the relaxed fractional coordinates put every atom but H within 0.05 Å of its measured place, and every H within 0.29 Å. A measured place of H is often rough, above all where it was found with X-rays, which hardly see H and put it too near the atom that it is bonded to. One C atom's nearest N in the measured crystal lies at 1.15 Å, and in the relaxed one those two lie 1.18 Å apart. Either the calculation or the measurement may be at fault, since published coordinates are often much less sure than the cell."], "notes_on_the_results": {"notes": ["DFT reaches this structure both by itself and after a learned potential has taken the relaxation's first steps. No distortion of lower symmetry was looked for, except any that an order of spins or orbitals brings, so the crystal may be unstable against one.", "Through its 6 S, Ag shares faces with 2 Ag. That count leaves out C and N.", "The strongest bonds, judged by their lengths, form chains and separate C₆H₁₄N₂ groups, and the shortest contact between those is H–H at 2.25 Å. That joins two of one kind of part, and not parts of different kinds. Between atoms other than H it is N–N at 3.03 Å.", "No moments survive from a start with parallel spins.", "The band gap is direct, at Γ."]}, "run_times": {"relaxation_and_ground_state": ["The learned potential PET-MAD, first guess at the structure, which DFT may not use (64 atoms): 23 s on 4 vCPUs (AMD EPYC).", "r²SCAN+rVV10 single point, 2 runs (64 atoms, 36 k-points, spin-polarised): 16 to 21 s each on 16 vCPUs (AMD EPYC).", "r²SCAN+rVV10 relaxation, 3 runs (64 atoms): from 14 s (96 k-points, 2 steps) to 29 s (36 k-points, 9 steps) on 16 vCPUs (AMD EPYC), summing to 63 s.", "r²SCAN+rVV10 single point with band energies, 2 runs (64 atoms, 36 k-points): 11 s (bands at 3 k-points) and 16 s (bands at 28 k-points) on 16 vCPUs (AMD EPYC).", "Together these used 35 vCPU-minutes."]}}